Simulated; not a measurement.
{"formula": "MgCu2", "space_group": "Fd-3m", "property": "sound and Debye temperature", "units": {"longitudinal speed of sound": "km/s", "transverse speed of sound": "km/s", "Debye temperature": "K"}, "notes": ["The starting structure is a measured one from the Crystallography Open Database, with 6 atoms in the primitive cell.", "A method without structure_from relaxed the crystal itself. Its time sums all of its runs on this crystal, with any search of magnetic orders. A method with structure_from starts from that ground state, whose runs its time leaves out, and so does one with relaxed_again_from, which then relaxes the crystal by its own method. Runs on elements and free atoms, which many crystals share, are mostly left out too. Machines differ, so like runs' times can differ severalfold. K-points are counted before symmetry."], "calculated": {"the local density approximation": [{"method": "LDA, from the elastic constants", "program": "our DFT code", "structure_from": "LDA", "calculation": "Christoffel's equation for sound", "values": {"longitudinal speed of sound": 5.32, "transverse speed of sound": 2.69, "Debye temperature": 377}, "vCPU_hours": 0.61, "longest_run": "Our DFT code, LDA relaxation in a fixed cell for the elastic constants (6 atoms, 21×21×21 k-mesh, 3 steps): 4.8 min on 4 vCPUs (Intel Xeon)"}], "GGAs": [{"method": "AM05, from the elastic constants", "program": "VASP 6.6.1", "structure_from": "AM05", "calculation": "Christoffel's equation for sound", "values": {"longitudinal speed of sound": 5.14, "transverse speed of sound": 2.67, "Debye temperature": 369}}, {"method": "BLYP, from the elastic constants", "program": "our DFT code", "structure_from": "BLYP", "calculation": "Christoffel's equation for sound", "values": {"longitudinal speed of sound": 4.69, "transverse speed of sound": 2.31, "Debye temperature": 311}, "vCPU_hours": 0.67, "longest_run": "Our DFT code, BLYP relaxation in a fixed cell for the elastic constants (6 atoms, 20×20×20 k-mesh, 3 steps): 6.4 min on 4 vCPUs (Intel Xeon)"}, {"method": "PBE, from the elastic constants", "program": "our DFT code", "structure_from": "PBE", "calculation": "Christoffel's equation for sound", "values": {"longitudinal speed of sound": 5.0, "transverse speed of sound": 2.58, "Debye temperature": 351}, "vCPU_hours": 1.3, "longest_run": "Our DFT code, PBE relaxation in a fixed cell for the elastic constants (6 atoms, 21×21×21 k-mesh, 3 steps): 2.9 min on 16 vCPUs (Intel Xeon)"}, {"method": "PBEsol, from the elastic constants", "program": "our DFT code", "structure_from": "PBEsol", "calculation": "Christoffel's equation for sound", "values": {"longitudinal speed of sound": 5.2, "transverse speed of sound": 2.68, "Debye temperature": 370}, "vCPU_hours": 0.65, "longest_run": "Our DFT code, PBEsol relaxation in a fixed cell for the elastic constants (6 atoms, 21×21×21 k-mesh, 3 steps): 5.7 min on 4 vCPUs (Intel Xeon)"}, {"method": "revPBE, from the elastic constants", "program": "our DFT code", "structure_from": "revPBE", "calculation": "Christoffel's equation for sound", "values": {"longitudinal speed of sound": 4.89, "transverse speed of sound": 2.54, "Debye temperature": 342}, "vCPU_hours": 0.93, "longest_run": "Our DFT code, revPBE relaxation in a fixed cell for the elastic constants (6 atoms, 20×20×20 k-mesh, 3 steps): 7.9 min on 4 vCPUs (Intel Xeon)"}, {"method": "RPBE, from the elastic constants", "program": "our DFT code", "structure_from": "RPBE", "calculation": "Christoffel's equation for sound", "values": {"longitudinal speed of sound": 4.85, "transverse speed of sound": 2.53, "Debye temperature": 340}, "vCPU_hours": 0.85, "longest_run": "Our DFT code, RPBE relaxation in a fixed cell for the elastic constants (6 atoms, 20×20×20 k-mesh, 3 steps): 7.3 min on 4 vCPUs (Intel Xeon)"}], "GGAs with dispersion forces": [{"method": "BEEF-vdW, from the elastic constants", "program": "VASP 6.6.1", "structure_from": "BEEF-vdW", "calculation": "Christoffel's equation for sound", "values": {"longitudinal speed of sound": 4.81, "transverse speed of sound": 2.48, "Debye temperature": 334}}, {"method": "optB86b-vdW, from the elastic constants", "program": "VASP 6.6.1", "structure_from": "optB86b-vdW", "calculation": "Christoffel's equation for sound", "values": {"longitudinal speed of sound": 5.01, "transverse speed of sound": 2.56, "Debye temperature": 351}}, {"method": "optB88-vdW, from the elastic constants", "program": "VASP 6.6.1", "structure_from": "optB88-vdW", "calculation": "Christoffel's equation for sound", "values": {"longitudinal speed of sound": 4.9, "transverse speed of sound": 2.47, "Debye temperature": 337}}, {"method": "PBE+D3, from the elastic constants", "program": "our DFT code", "structure_from": "PBE+D3", "calculation": "Christoffel's equation for sound", "values": {"longitudinal speed of sound": 5.25, "transverse speed of sound": 2.73, "Debye temperature": 379}, "vCPU_hours": 1.2, "longest_run": "Our DFT code, PBE+D3 relaxation in a fixed cell for the elastic constants (6 atoms, 21×21×21 k-mesh, 3 steps): 2.7 min on 16 vCPUs (Intel Xeon)"}, {"method": "rev-vdW-DF2, from the elastic constants", "program": "VASP 6.6.1", "structure_from": "rev-vdW-DF2", "calculation": "Christoffel's equation for sound", "values": {"longitudinal speed of sound": 4.96, "transverse speed of sound": 2.53, "Debye temperature": 346}}, {"method": "revPBE+D3, from the elastic constants", "program": "our DFT code", "structure_from": "revPBE+D3", "calculation": "Christoffel's equation for sound", "values": {"longitudinal speed of sound": 5.38, "transverse speed of sound": 2.84, "Debye temperature": 397}, "vCPU_hours": 0.58, "longest_run": "Our DFT code, revPBE+D3 relaxation in a fixed cell for the elastic constants (6 atoms, 21×21×21 k-mesh, 3 steps): 4.8 min on 4 vCPUs (Intel Xeon)"}, {"method": "rVV10, from the elastic constants", "program": "VASP 6.6.1", "structure_from": "rVV10", "calculation": "Christoffel's equation for sound", "values": {"longitudinal speed of sound": 4.93, "transverse speed of sound": 2.5, "Debye temperature": 340}}, {"method": "vdW-DF-cx, from the elastic constants", "program": "VASP 6.6.1", "structure_from": "vdW-DF-cx", "calculation": "Christoffel's equation for sound", "values": {"longitudinal speed of sound": 5.05, "transverse speed of sound": 2.61, "Debye temperature": 358}}, {"method": "vdW-DF2, from the elastic constants", "program": "VASP 6.6.1", "structure_from": "vdW-DF2", "calculation": "Christoffel's equation for sound", "values": {"longitudinal speed of sound": 4.52, "transverse speed of sound": 2.23, "Debye temperature": 296}}, {"method": "vdW-DF3-opt2, from the elastic constants", "program": "VASP 6.6.1", "structure_from": "vdW-DF3-opt2", "calculation": "Christoffel's equation for sound", "values": {"longitudinal speed of sound": 4.98, "transverse speed of sound": 2.54, "Debye temperature": 348}}], "meta-GGAs": [{"method": "LAK, from the elastic constants", "program": "VASP 6.6.1", "structure_from": "LAK", "calculation": "Christoffel's equation for sound", "values": {"longitudinal speed of sound": 4.96, "transverse speed of sound": 2.57, "Debye temperature": 349}}, {"method": "MS2, from the elastic constants", "program": "VASP 6.6.1", "structure_from": "MS2", "calculation": "Christoffel's equation for sound", "values": {"longitudinal speed of sound": 5.18, "transverse speed of sound": 2.69, "Debye temperature": 371}}, {"method": "OFR2, from the elastic constants", "program": "VASP 6.6.1", "structure_from": "OFR2", "calculation": "Christoffel's equation for sound", "values": {"longitudinal speed of sound": 5.18, "transverse speed of sound": 2.65, "Debye temperature": 368}}, {"method": "revTPSS, from the elastic constants", "program": "VASP 6.6.1", "structure_from": "revTPSS", "calculation": "Christoffel's equation for sound", "values": {"longitudinal speed of sound": 5.26, "transverse speed of sound": 2.74, "Debye temperature": 378}}, {"method": "r²SCAN+D3, from the elastic constants", "program": "our DFT code", "structure_from": "r²SCAN+D3", "calculation": "Christoffel's equation for sound", "values": {"longitudinal speed of sound": 5.27, "transverse speed of sound": 2.69, "Debye temperature": 374}, "vCPU_hours": 1.6, "longest_run": "Our DFT code, r²SCAN+D3 relaxation in a fixed cell for the elastic constants (6 atoms, 21×21×21 k-mesh, 3 steps): 4.0 min on 16 vCPUs (Intel Xeon)"}, {"method": "r²SCAN+D4, from the elastic constants", "program": "our DFT code", "structure_from": "r²SCAN+D4", "calculation": "Christoffel's equation for sound", "values": {"longitudinal speed of sound": 5.21, "transverse speed of sound": 2.65, "Debye temperature": 367}, "vCPU_hours": 1.6, "longest_run": "Our DFT code, r²SCAN+D4 relaxation in a fixed cell for the elastic constants (6 atoms, 21×21×21 k-mesh, 2 steps): 3.1 min on 16 vCPUs (Intel Xeon)"}, {"method": "r²SCAN+rVV10, from the elastic constants", "program": "our DFT code", "structure_from": "r²SCAN+rVV10", "calculation": "Christoffel's equation for sound", "values": {"longitudinal speed of sound": 5.21, "transverse speed of sound": 2.65, "Debye temperature": 367}, "vCPU_hours": 2.6, "longest_run": "Our DFT code, r²SCAN+rVV10 relaxation in a fixed cell for the elastic constants (6 atoms, 21×21×21 k-mesh, 3 steps): 4.9 min on 16 vCPUs (Intel Xeon)"}, {"method": "r²SCAN, from the elastic constants", "program": "our DFT code", "structure_from": "r²SCAN", "calculation": "Christoffel's equation for sound", "values": {"longitudinal speed of sound": 5.15, "transverse speed of sound": 2.62, "Debye temperature": 362}, "vCPU_hours": 1.8, "longest_run": "Our DFT code, r²SCAN relaxation in a fixed cell for the elastic constants (6 atoms, 21×21×21 k-mesh, 3 steps): 5.2 min on 16 vCPUs (Intel Xeon)"}, {"method": "r²SCAN, from the elastic constants", "program": "VASP 6.6.1", "structure_from": "r²SCAN", "calculation": "Christoffel's equation for sound", "values": {"longitudinal speed of sound": 5.13, "transverse speed of sound": 2.61, "Debye temperature": 360}}, {"method": "SCAN, from the elastic constants", "program": "VASP 6.6.1", "structure_from": "SCAN", "calculation": "Christoffel's equation for sound", "values": {"longitudinal speed of sound": 5.18, "transverse speed of sound": 2.69, "Debye temperature": 372}}]}, "without_a_value": [{"methods": ["small strains in a hybrid, on PBE0 in our DFT code"], "why": "It ran, and gave no value of this that we count. Its report says: There are no reliable elastic constants in PBE0. The stiffness against some strain depends too strongly on the k-mesh."}, {"methods": ["small strains in a hybrid, on B3LYP in our DFT code"], "why": "It ran, and gave no value of this that we count. Its report says: There are no reliable elastic constants in B3LYP. The stiffness against some strain depends too strongly on the k-mesh."}, {"methods": ["small strains in a hybrid, on r²SCAN0 in our DFT code"], "why": "It ran, and gave no value of this that we count. Its report says: There are no reliable elastic constants in r²SCAN0. The stiffness against some strain depends too strongly on the k-mesh."}], "notes_on_the_results": {"notes_on_several_methods": [{"methods": "all", "note": "The strained cells have a Gaussian smearing of 0.1 eV, on a k-mesh whose supercell is about 100 Å across."}]}}